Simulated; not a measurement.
{"formula": "Ba2Pt3AgZn4", "space_group": "P-4m2", "property": "orbital make-up of the electronic states", "method": {"name": "r²SCAN, with Löwdin's projections of the states", "program": "our DFT code", "known_error": "In our tests on 61 crystals, our DFT code and VASP agreed within 0.05 eV on a centre and 1 point on a share nine times in ten, but another choice of orbitals often changes a share by 10 to 60% of itself, and typically moves a centre by 0.1 eV, or by 0.3 for an early metal's d and 0.7 for a metal's p."}, "notes": ["Our DFT code projects the states on free atoms' orbitals, made orthogonal by Löwdin's method, and our own script averages over energy, so counts and shares are approximate.", "A shell's centre is the mean energy of the middle 80% of its filled states, over all its element's atoms, and its marks are the means around their 10% and 90% points. Its count includes its share of the bonds, so a formally empty shell has one too.", "In our tests against measurement (in arXiv:1505.05245 and arXiv:2007.11150), r²SCAN put the d states of Zn and Cd 1.6 to 3.2 eV too high.", "Energies are from the Fermi level, and states are counted down to −12 eV, or −17 for Ba 5p and Zn 3d. A shell may have gaps between its marks, so its centre is a mean and needn't be a level. Weight in a distant band can pull a mark far out, and the centre too.", "Densities of states are of both spins, and are converged to about 5%, except beside narrow peaks and in dips. Those at the Fermi level are averaged over about 0.1 eV, so beside a steep edge they take in its tail.", "The empty d shell of Ba is projected on for the shares, and not for the counts.", "The d shell of Ba is wide enough to take in part of the neighbours' states, so its weight at the Fermi level can be too high.", "These states are calculated without spin–orbit coupling, which would split Ba 5p and Pt 5d."], "caution": "Some of these results are doubtful; see the notes after them.", "values": {"filled_shells": {"Ba 5p": {"electrons_per_atom": 6.0, "centre_eV": -13.49, "lower_mark_eV": -13.6, "upper_mark_eV": -12.9}, "Pt 5d": {"electrons_per_atom": 9.5, "centre_eV": -2.92, "lower_mark_eV": -4.5, "upper_mark_eV": -2.1}, "Ag 4d": {"electrons_per_atom": 9.9, "centre_eV": -5.29, "lower_mark_eV": -6.4, "upper_mark_eV": -4.2}, "Zn 3d": {"electrons_per_atom": 10.0, "centre_eV": -7.35, "lower_mark_eV": -7.5, "upper_mark_eV": -6.9}}, "states_at_the_fermi_level_per_eV_per_atom": 0.36, "mean_states_per_eV_per_atom_in_ranges_from_the_fermi_level": {"−1.5 to 0 eV": 0.34, "−0.3 to 0 eV": 0.32, "0 to 0.3 eV": 0.35, "0 to 1.5 eV": 0.53}, "shares_at_the_fermi_level_percent": {"Ba 5d": 26, "Pt 5d": 18, "Ag 4d": 1, "Zn 3d": 1, "the rest": 54}, "states_at_the_fermi_level_per_eV_per_atom_of_its_element": {"Ba 5d": 0.46, "Pt 5d": 0.22, "Ag 4d": 0.035, "Zn 3d": 0.006}}, "structure": {"cell": {"a": 4.521, "c": 10.36}, "sites": [["Ba", "2g", 0, 0.5, 0.2512], ["Pt", "1a", 0, 0, 0], ["Pt", "2g", 0, 0.5, 0.6238], ["Ag", "1b", 0.5, 0.5, 0], ["Zn", "1c", 0.5, 0.5, 0.5], ["Zn", "1d", 0, 0, 0.5], ["Zn", "2g", 0, 0.5, 0.8729]], "relaxed_in": "r²SCAN", "starting_structure": "a calculated one from the Alexandria database"}, "ground_state": {"method": "r²SCAN", "program": "our DFT code", "energy_above_hull_meV_per_atom": 27, "magnetic_order": "none"}, "notes_on_the_results": {"notes": ["Within 1.5 eV of the Fermi level the density of states, per eV and atom and averaged over about 0.1 eV, is highest (0.67) at +1.20 eV. Within 1.5 eV of the Fermi level it is lowest (0.21) at −0.35 eV.", "The rest of the states lies in shells that aren't named, such as most elements' outer s, or in no orbital, as between the atoms. At the Fermi level it is so large that the named shells are a poor description. Most metals' empty p shells aren't projected on, so their neighbours' counts and shares take in part of that weight."]}, "run_times": {"this_property": ["Our DFT code, r²SCAN single point with density of states, 2 runs (10 atoms, 256 k-points, 1,575-point k-mesh for the density of states): 33 s each on 16 vCPUs (AMD EPYC).", "Of these, the runs added for the analysis of the shells (methods run: r²SCAN) used 8.8 vCPU-minutes.", "Of these, the runs added for the analysis of the Fermi level (methods run: r²SCAN) used 8.8 vCPU-minutes.", "A calculation may also rest on runs that weren't added for it."]}}